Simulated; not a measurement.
{"series": "O in Ge", "what_changes": "the dopant's concentration, and with it the shape of its ordered array", "about": "These values are gathered from the members' own records, and the series may have further members that aren't given here. A pair of members is compared in the methods that have both. The methods disagree on it if two put it in opposite orders, each by more than any stated margin, and it's otherwise too close to tell if one is within that margin. Signs are counted likewise. A percentage is null where the mean size is within the margin. Agreement between methods doesn't show that they're right.", "quantities": [{"quantity": "the gap between the cell's own filled and empty bands, at the undoped lattice, in eV", "methods_and_checks": ["Plane-wave PAW calculations in VASP 6.6.1 (our patched build) of ordered supercells with the undoped lattice, on r²SCAN's structures (with rVV10 in a layered host), with no spin–orbit coupling. Our own script unfolds their bands onto the host's. It's over the k-points that were run, and counts the dopant's own bands. It's negative where they overlap, and isn't given where the carriers are clearly free or a band is partly filled."], "members": [{"member": "0.781% of the Ge sites (3.4×10²⁰ cm⁻³)", "note": "It lowers its site's symmetry to the point group mm2. Another site or form lies close, and the other methods might prefer it. In r²SCAN, TASK and LAK its carriers are neither clearly free nor clearly bound. In r²SCAN and TASK a band edge isn't well defined. In LAK other states lie between the host's edges, so the cell's own gap is narrower. In r²SCAN and TASK the undoped host has a valley further into the gap than the edge that is followed.", "r²SCAN": -0.079, "TASK": -0.028, "LAK": 0.043}, {"member": "1.56% of the Ge sites (6.8×10²⁰ cm⁻³)", "note": "It lowers its site's symmetry to the point group mm2. Another site or form lies close, and the other methods might prefer it. In r²SCAN and TASK its carriers are neither clearly free nor clearly bound. In HSE06, r²SCAN, TASK and LAK a band edge isn't well defined. In HSE06, r²SCAN and TASK the undoped host has a valley further into the gap than the edge that is followed.", "HSE06": 0.08, "r²SCAN": -0.111, "TASK": -0.068, "LAK": 0.011}, {"member": "3.12% of the Ge sites (1.4×10²¹ cm⁻³)", "note": "It lowers its site's symmetry to the point group mm2. Here the host is distorted throughout the cell, which changes its bands too. Another site or form lies close, and the other methods might prefer it. In HSE06, r²SCAN, TASK and LAK its carriers are neither clearly free nor clearly bound. In HSE06, r²SCAN, TASK and LAK a band edge isn't well defined. In HSE06, r²SCAN and TASK the undoped host has a valley further into the gap than the edge that is followed.", "HSE06": 0.132, "r²SCAN": -0.212, "TASK": -0.157, "LAK": -0.084}], "agreement": {"margin": 0.01, "all methods": {"on_each_member's_sign": {"agree": 0, "disagree": 3}, "on_each_pair's_order": {"agree": 2, "disagree": 1}}, "TASK against r²SCAN": {"on_each_member's_sign": {"agree": 3, "disagree": 0}, "on_each_pair's_order": {"agree": 3, "disagree": 0}, "mean_difference": 0.0497, "mean_absolute_difference_as_percent_of_the_mean_size": 37.1, "mean_absolute_difference_in_changes_between_members_as_percent_of_their_mean_size": 9.0}, "LAK against r²SCAN": {"on_each_member's_sign": {"agree": 1, "disagree": 2}, "on_each_pair's_order": {"agree": 3, "disagree": 0}, "mean_difference": 0.124, "mean_absolute_difference_as_percent_of_the_mean_size": 92.5, "mean_absolute_difference_in_changes_between_members_as_percent_of_their_mean_size": 4.5}, "HSE06 against r²SCAN": {"on_each_member's_sign": {"agree": 0, "disagree": 2}, "on_each_pair's_order": {"agree": 0, "disagree": 1}, "mean_difference": 0.267, "mean_absolute_difference_as_percent_of_the_mean_size": 165.6, "mean_absolute_difference_in_changes_between_members_as_percent_of_their_mean_size": 151.5}}}, {"quantity": "the lattice's mean linear strain over the dopants' density, in Å³", "methods_and_checks": ["r²SCAN in VASP 6.6.1 (our patched build): the stress of an ordered supercell, relaxed at the undoped lattice, over the host's stiffness. Against measured lattices, for 17 dopants in Si, Ge, diamond, GaAs, GaSb and two oxides, the median error in the strain over the dopants' density was 0.25 Å³, or 9%, with every sign right, which passed our check. In those oxides, Nb's in SrTiO₃ was 1% too large, and Sn's in In₂O₃ 37% too small. It has no layered host."], "members": [{"member": "0.781% of the Ge sites (3.4×10²⁰ cm⁻³)", "note": "It lowers its site's symmetry to the point group mm2. Another site or form lies close, and the other methods might prefer it. In r²SCAN, TASK and LAK its carriers are neither clearly free nor clearly bound. In r²SCAN and TASK a band edge isn't well defined. In LAK other states lie between the host's edges, so the cell's own gap is narrower. In r²SCAN and TASK the undoped host has a valley further into the gap than the edge that is followed.", "r²SCAN": -4.0}, {"member": "1.56% of the Ge sites (6.8×10²⁰ cm⁻³)", "note": "It lowers its site's symmetry to the point group mm2. Another site or form lies close, and the other methods might prefer it. In r²SCAN and TASK its carriers are neither clearly free nor clearly bound. In HSE06, r²SCAN, TASK and LAK a band edge isn't well defined. In HSE06, r²SCAN and TASK the undoped host has a valley further into the gap than the edge that is followed.", "r²SCAN": -3.88}, {"member": "3.12% of the Ge sites (1.4×10²¹ cm⁻³)", "note": "It lowers its site's symmetry to the point group mm2. Here the host is distorted throughout the cell, which changes its bands too. Another site or form lies close, and the other methods might prefer it. In HSE06, r²SCAN, TASK and LAK its carriers are neither clearly free nor clearly bound. In HSE06, r²SCAN, TASK and LAK a band edge isn't well defined. In HSE06, r²SCAN and TASK the undoped host has a valley further into the gap than the edge that is followed.", "r²SCAN": -4.57}]}]}